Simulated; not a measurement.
{"formula": "Sr2AgGa4Sn3", "space_group": "P-4m2", "property": "plasma frequency and Fermi velocity", "method": {"name": "r²SCAN", "program": "The DFT code and BoltzTraP2 26.3.1", "known_error": "In our tests on 28 metals, its plasma frequencies missed the measured ones by 13% in the median and were mostly too high, most of all in the magnets Fe and FeSn, at 1.7 and 2.6 times the measured."}, "notes": ["BoltzTraP2 interpolated the bands from 1365 irreducible k-points. The sums over the Fermi surface are at 300 K, without spin–orbit coupling. The plasma frequency is Drude's, unscreened. All electrons are taken to have one mean free path λ, which isn't calculated. Correlations that make electrons heavier are left out.", "The remaining notes are on the crystal's structure and ground state.", "r²SCAN puts grey tin, the reference for Sn, about 0.1 eV per atom too far below white tin, the metal (against the real difference in Mehl et al., arXiv:2010.07168). So a metal's formation energy can be about 0.1 eV too high for each Sn atom, as our fit to measured intermetallics also finds, with a wide scatter. That changes its energy above the hull only where elemental Sn is a competing phase."], "values": {"plasma_frequency_eV": 4.07, "rms_fermi_velocity_1e5_m_per_s": 7.04, "resistivity_times_mean_free_path_1e-16_ohm_m2": 23.8, "lowest_plasma_frequency_eV": 1.32, "highest_plasma_frequency_eV": 4.9, "resistivity_times_mean_free_path_along_best_axis_1e-16_ohm_m2": 17.0, "resistivity_times_mean_free_path_along_worst_axis_1e-16_ohm_m2": 120}, "structure": {"cell": {"a": 4.79, "c": 10.902}, "sites": [["Sr", "2g", 0, 0.5, 0.2443], ["Ag", "1a", 0, 0, 0], ["Ga", "1c", 0.5, 0.5, 0.5], ["Ga", "1d", 0, 0, 0.5], ["Ga", "2g", 0, 0.5, 0.8753], ["Sn", "1b", 0.5, 0.5, 0], ["Sn", "2g", 0, 0.5, 0.6294]], "relaxed_in": "r²SCAN", "starting_structure": "a calculated one from the Alexandria database"}, "ground_state": {"method": "r²SCAN", "program": "dft", "energy_above_hull_meV_per_atom": 90, "magnetic_order": "none"}, "notes_on_the_results": {"notes": ["The plasma frequency is 4.90 eV in the ab plane and 1.32 along c, with a root mean square of 4.07. On their own k-mesh, these sums have 0.32 states per eV and atom at the Fermi level.", "The resistivity times λ is 17.0 × 10⁻¹⁶ Ω m² in the ab plane and 120 along c, with a harmonic mean of 23.8."]}, "run_times": {"this_property": ["r²SCAN single point with band energies (10 atoms, 192 k-points, bands at 40 k-points): 25 s on 4 vCPUs (AMD EPYC).", "r²SCAN single point with band energies, 8 runs (10 atoms, 192 k-points): from 11 s (bands at 92 k-points) to 55 s (bands at 1,365 k-points) on 16 vCPUs, summing to 4.4 min.", "BoltzTraP2, band interpolation and Boltzmann transport, 5 runs (10 atoms, 5 bands): from 5 s (40 irreducible k-points) to 24 s (1,365 irreducible k-points) on 4 vCPUs (AMD EPYC), summing to 53 s.", "Together these used 75 vCPU-minutes."]}}